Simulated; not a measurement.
{"formula": "RaCaOsO6", "space_group": "P312", "property": "refractive index and optical absorption", "method": {"name": "r²SCAN by independent particles, moved to HSE06's gap, without excitons, local fields, phonons or spin–orbit coupling", "program": "dft", "known_error": "In our tests on 54 crystals with direct gaps over 1.2 eV, it missed the refractive index measured below the gap by 3% on average, while Abbe numbers were about a quarter too high, and absorption near the edge was often only half the measured."}, "notes": ["If p, d or f levels of Os form a band edge, spin–orbit coupling mixes them, which can brighten a weak or forbidden transition, though not one that parity forbids, and can shrink the spread between polarisations.", "The onsets share the error of HSE06's gap. In our tests on 13 compounds of Ru, Rh or Os without moments, to which it gave under 2.3 eV, HSE06's gap was always wider than the measured one, by 0.35 eV on average.", "The remaining notes are on the crystal's structure and ground state.", "Nearly all the compounds of Ra from which the hull is built are copies of like elements' compounds, so a missing competing phase is likelier than usual.", "The gap in r²SCAN is typically 20 to 30% too narrow, by our tests."], "caution": "Some of these results are doubtful; see the notes after them.", "values": {"refractive_index_at_long_wavelengths": 2.25, "electronic_permittivity": 5.08, "refractive_index_at_589_nm": 2.49, "refractive_index_at_589_nm_by_polarisation": {"across c": 2.49, "along c": 2.48}, "birefringence_at_long_wavelengths": 0.013, "birefringence_at_589_nm": 0.018, "abbe_number": null, "onset_of_direct_absorption_at_1_per_μm_eV": 2.72, "onset_above_band_gap_eV": 0.33, "onset_of_direct_absorption_at_10_per_μm_eV": 2.99, "direct_absorption_at_589_nm_per_μm": 0, "efficiency_of_an_ideal_solar_cell_0.5_μm_thick_by_direct_absorption_percent": 7.6}, "structure": {"cell": {"a": 5.647, "c": 5.593}, "sites": [["Ra", "1a", 0, 0, 0], ["Ca", "1d", "1/3", "2/3", 0.5], ["Os", "1f", "2/3", "1/3", 0.5], ["O", "6l", 0.4094, 0.0572, 0.6914]], "relaxed_in": "r²SCAN", "starting_structure": "a guess, made by putting other elements into another crystal's structure, with its cell estimated from like compounds, by learned potentials and a fit to DFT's volumes"}, "ground_state": {"method": "r²SCAN", "program": "dft", "energy_above_hull_meV_per_atom": 20, "magnetic_order": "none"}, "notes_on_the_results": {"notes": ["Every transition is moved up by 0.89 eV, which makes the least direct gap 2.39 eV, as in HSE06. That is also its band gap.", "The transition across r²SCAN's least direct gap, at Γ, is forbidden or nearly so: its Kane energy 2|p|²/m is under 0.01 eV. The first transition at that point whose mean Kane energy is 1 eV or more lies 1.30 eV higher.", "Direct absorption that is under 1 per μm, but can still matter in a thick piece, begins at the least direct gap of 2.39 eV.", "Some polarisation reaches 1 per μm at 2.69 eV, and at 2.89 eV all of them do, a spread of 0.19 eV. By axis, it is first reached at 2.69 eV across c and 2.89 eV along c.", "Up to 9 eV, the mean ε₂, smoothed by 0.1 eV, has peaks of 15 at 3.8 eV, 4.4 at 5.3 eV, 2.8 at 8.1 eV and 4.5 at 8.7 eV.", "The mean index rises by 0.2730 from 656 to 486 nm, for an Abbe number of 5.5, which doesn't count, since the crystal absorbs at or near those wavelengths.", "Sunlight (AM1.5G) offers 7.7 mA/cm² above the band gap of 2.39 eV, of which a film 500 nm thick on a mirror, with no reflection at its front, absorbs 4.0. With only the radiative loss of a perfect absorber with that gap, a film's efficiency would be 7.6%.", "Spin–orbit coupling, which is left out, narrows the least direct gap by 0.11 eV, and may move the onsets by as much."]}, "run_times": {"this_property": ["HSE06 single point with band energies (9 atoms, 5×5×5 k-mesh, bands at 4 k-points): 54 s on 16 vCPUs (Intel Xeon).", "r²SCAN single point with independent-particle optics, 2 runs (9 atoms, 5×5×5 k-mesh): 16 s (1 k-point for the optics, 28 empty bands) and 7.2 min (47 empty bands, k·p interpolation between the k-points) on 4 vCPUs (Intel Xeon).", "Together these used 44 vCPU-minutes."]}}